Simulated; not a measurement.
{"material": "amorphous SiO₂/largely crystalline HfO₂ with an oxide layer of 75% V and 25% Sn", "family": "dipole layers between amorphous silica and largely crystalline hafnia", "design": {"dopant": "Sn", "codopant": "V", "share": 75}, "added_cations_1e14_per_cm2": {"Sn": 1.81, "V": 5.44}, "method": "Learned potentials made this structure. NEP89 quenched the two films, and PET-MAD relaxed them, and then, with every mass set to 25 u, melted the middle of the stack at 5000 K, held it at 3200 K for 4.5 ps, cooled it to 1400 K in 9 ps and then to 100 K, and relaxed it. r²SCAN at 500 eV (PAW, Γ point, dipole correction) then relaxed it for up to 12 steps, towards 0.12 eV/Å. Atoms tagged 0 stayed where the potentials put them, and those tagged 2 moved as one body. The undoped stacks' and crystalline oxides' values were calculated beforehand in the DFT code, with the same PAW files. A threshold shift is the vacuum step of a blank, which is the same stack with a layer of HfO₂, less this stack's.", "check_against_measurements": "This method missed its check: for six elements, differences between mean shifts were 0.32 V off, where 0.25 was allowed and predicting no change gives 0.44. That supports a large change's direction, and not its size. The other quantities are unchecked. No measured shift was compared for Sn. No measured shift was compared for V.", "limits": "There is no silicon channel, gate metal or fixed charge, and the layer was put at the interface by hand. The potentials have no explicit long-range electrostatics. PET-MAD's energies favour large dipoles more than r²SCAN's do, so it probably exaggerates differences between layers. The slab's free faces can set its gap. The melt's height is fixed by an assumed volume for each oxide, which the added thickness mostly repeats.", "note": "This is one small glass. Its step scatters from glass to glass by 0.6 to 1.2 V, depending on the layer, so only the mean of many is a prediction. A state's shares are as the DFT code divides it among the atoms, and another division would give other shares.", "zero_of_the_shifts": "The blank only adds HfO₂ to HfO₂, which should shift nothing, yet its vacuum step lies 0.26 ± 0.05 V from that of the stack with no layer, for an unknown cause. So the zero of these shifts is unsure by about that much, and those from the blank were mostly more negative than the measured ones. This layer's mean shift is negative from the blank and positive from the stack with no layer, so the calculation doesn't show which way it moves a threshold.", "threshold_shift_of_all_cells_V": {"mean": -0.144, "standard_error": 0.078, "cells": 119, "mean_from_the_stack_with_no_layer": 0.134}, "r2SCAN": {"vacuum_step_hafnia_less_silica_eV": -1.871, "slab_gap_eV": 2.557, "highest_filled_state_shares": {"O": 0.96, "Si": 0.02, "Hf": 0.01, "V": 0.01, "Sn": 0.0}, "lowest_empty_state_shares": {"O": 0.28, "Si": 0.01, "Hf": 0.0, "V": 0.7, "Sn": 0.01}, "threshold_shift_V": 0.312, "largest_force_left_eV_per_angstrom": 0.098, "dopants": {"Sn": {"effective_coordination_number": 4.75, "oxygen_bond_angstrom": 2.008, "share_of_its_oxygens_on_Si": 0.4, "share_of_its_oxygens_on_Hf": 0.3}, "V": {"effective_coordination_number": 3.87, "oxygen_bond_angstrom": 1.714, "share_of_its_oxygens_on_Si": 0.3, "share_of_its_oxygens_on_Hf": 0.39}}, "Si_O_Si_bridges": 39, "oxygens_on_one_Si": 18, "O_O_bonds": 0}, "structure_from_the_learned_potentials": {"cell_angstrom": [10.5, 10.5, 30.0], "elements": "O O Si O O O O Si Si O O Si O O O Si O O Si Si Si O O Si O O O Si O O Si Si O O O O O Si Si O O O Si Si O O Si O O Si O O O O O O O O O Si O Si Si O O O O Si Si O O Si O Hf O Hf O Hf Hf O O Hf Hf O O O O Hf O O O O O O O Hf O Hf O Hf O Hf O O Hf O O Hf O O O Hf O Hf O O O O O Hf O O O Hf O O O O Hf Hf O Hf Hf Hf O O O Hf O O O O O Hf V V O O Sn O O O O O O O O O O V O V O O O V O Sn V O O", "tags": "011101000101001110010010000011001100010010101110111010100001101011110111112211121121222211222112111112122111222222221111121112121221121222211222111111111111111111111111111", "positions_angstrom": [[2.293, 9.936, 7.352], [8.574, 0.172, 10.366], [6.058, 6.859, 15.719], [5.702, 6.602, 11.208], [10.026, 10.475, 7.557], [7.87, 9.271, 12.526], [7.614, 9.796, 6.248], [3.198, 8.731, 6.758], [0.568, 2.601, 8.825], [6.182, 10.382, 10.862], [9.346, 1.275, 5.46], [3.362, 1.33, 11.06], [1.461, 1.271, 8.833], [9.196, 4.045, 5.592], [6.755, 4.722, 12.641], [6.786, 6.568, 9.929], [8.594, 3.386, 14.346], [6.15, 9.936, 8.404], [1.002, 10.329, 8.251], [7.966, 4.332, 11.606], [3.392, 6.002, 7.634], [3.493, 7.612, 7.91], [9.436, 4.502, 12.243], [0.441, 7.893, 5.957], [5.853, 1.203, 6.442], [0.282, 7.858, 7.599], [1.754, 5.787, 7.7], [6.083, 5.442, 6.899], [7.471, 8.081, 10.079], [4.043, 0.58, 9.795], [0.398, 6.431, 8.409], [9.341, 2.633, 6.381], [7.8, 5.357, 10.324], [4.176, 5.459, 13.026], [2.081, 8.043, 5.685], [0.166, 2.857, 7.283], [4.703, 9.292, 6.276], [2.924, 4.198, 9.853], [6.062, 10.117, 6.787], [10.09, 9.16, 5.376], [0.9, 6.265, 12.737], [6.029, 2.026, 8.903], [5.703, 5.949, 12.736], [9.2, 10.286, 6.152], [0.857, 9.443, 9.59], [1.436, 3.833, 9.364], [1.167, 1.964, 16.511], [9.614, 5.577, 7.814], [9.644, 1.467, 12.379], [3.177, 4.49, 13.858], [9.836, 2.401, 9.815], [6.267, 6.156, 8.342], [4.122, 3.497, 14.694], [4.55, 5.86, 6.432], [1.98, 0.541, 11.379], [10.116, 6.56, 5.445], [7.469, 5.895, 6.126], [5.995, 3.833, 6.903], [8.076, 2.392, 7.36], [5.63, 0.532, 9.494], [4.134, 1.142, 12.492], [9.087, 5.544, 6.237], [8.93, 1.682, 10.935], [3.85, 4.76, 8.603], [0.098, 9.302, 12.138], [2.751, 5.519, 10.8], [6.125, 6.833, 14.08], [1.286, 9.592, 11.135], [6.465, 2.39, 7.385], [7.731, 2.768, 11.164], [0.379, 6.585, 10.004], [7.552, 9.497, 10.95], [8.266, 4.826, 18.791], [8.274, 0.418, 20.474], [4.637, 0.437, 22.614], [8.129, 1.699, 24.193], [6.5, 4.805, 20.88], [1.119, 0.124, 20.355], [6.238, 3.491, 19.263], [6.375, 2.85, 24.622], [2.641, 2.537, 16.997], [4.636, 2.194, 16.001], [9.875, 4.284, 23.091], [7.811, 2.187, 19.509], [4.637, 5.687, 22.609], [9.882, 0.408, 24.568], [1.126, 0.442, 22.61], [4.631, 6.946, 24.191], [9.804, 4.458, 20.942], [4.472, 6.605, 16.128], [9.885, 8.1, 24.62], [8.133, 8.415, 22.807], [4.634, 8.414, 22.802], [6.425, 10.061, 20.907], [5.116, 10.262, 18.63], [4.63, 1.699, 24.194], [1.088, 4.028, 19.068], [4.357, 6.123, 20.516], [10.011, 5.562, 15.325], [0.066, 4.291, 13.876], [2.624, 1.455, 19.733], [1.127, 1.7, 24.192], [2.874, 9.769, 20.995], [1.126, 3.166, 22.801], [1.128, 6.95, 24.187], [8.818, 0.748, 15.052], [4.577, 4.79, 19.078], [9.764, 3.026, 19.024], [6.386, 0.409, 24.565], [4.629, 3.161, 22.799], [2.879, 5.657, 24.553], [9.882, 9.536, 23.094], [8.125, 5.692, 22.61], [2.878, 4.28, 23.088], [8.127, 3.165, 22.803], [1.121, 5.69, 22.607], [2.334, 5.431, 14.968], [6.91, 5.597, 16.299], [8.332, 9.759, 18.773], [6.399, 8.761, 18.558], [9.811, 9.631, 21.015], [2.879, 8.097, 24.619], [2.864, 4.35, 20.942], [3.109, 3.27, 18.98], [7.843, 7.62, 19.718], [6.38, 5.657, 24.566], [4.374, 0.37, 15.256], [6.379, 8.099, 24.624], [4.502, 0.412, 20.383], [6.385, 9.532, 23.096], [8.137, 0.442, 22.612], [1.181, 5.548, 20.486], [8.295, 5.887, 20.534], [6.378, 4.284, 23.093], [10.124, 1.565, 20.38], [9.877, 2.851, 24.62], [2.879, 0.408, 24.561], [8.131, 6.947, 24.195], [2.878, 2.848, 24.618], [5.278, 7.541, 19.591], [10.157, 6.918, 20.106], [1.132, 8.416, 22.797], [9.876, 5.658, 24.563], [2.882, 9.532, 23.094], [4.002, 10.308, 13.666], [8.327, 2.33, 15.549], [0.513, 2.76, 15.294], [2.581, 6.907, 20.393], [8.783, 5.437, 16.814], [8.871, 3.319, 17.016], [1.93, 3.82, 13.123], [5.045, 2.343, 20.31], [1.504, 0.386, 16.067], [4.979, 2.781, 17.841], [0.525, 9.261, 18.878], [0.264, 1.765, 17.834], [9.443, 7.336, 17.592], [2.289, 8.268, 11.343], [4.99, 9.16, 13.277], [9.593, 8.29, 18.983], [1.942, 8.028, 16.302], [1.569, 6.674, 11.319], [2.377, 9.489, 13.914], [3.448, 2.916, 10.681], [2.438, 5.675, 17.672], [2.774, 6.444, 16.306], [6.45, 8.143, 16.639], [9.361, 10.257, 13.351], [1.398, 9.355, 15.315], [10.343, 9.107, 14.8], [6.63, 2.218, 15.744]]}, "structure_after_r2SCAN": {"cell_angstrom": [10.5, 10.5, 30.0], "elements": "O O Si O O O O Si Si O O Si O O O Si O O Si Si Si O O Si O O O Si O O Si Si O O O O O Si Si O O O Si Si O O Si O O Si O O O O O O O O O Si O Si Si O O O O Si Si O O Si O Hf O Hf O Hf Hf O O Hf Hf O O O O Hf O O O O O O O Hf O Hf O Hf O Hf O O Hf O O Hf O O O Hf O Hf O O O O O Hf O O O Hf O O O O Hf Hf O Hf Hf Hf O O O Hf O O O O O Hf V V O O Sn O O O O O O O O O O V O V O O O V O Sn V O O", "tags": "011101000101001110010010000011001100010010101110111010100001101011110111112211121121222211222112111112122111222222221111121112121221121222211222111111111111111111111111111", "positions_angstrom": [[2.293, 9.936, 7.352], [8.598, 0.131, 10.308], [6.156, 6.76, 15.577], [5.741, 6.555, 11.139], [10.026, 10.475, 7.557], [7.908, 9.209, 12.457], [7.614, 9.796, 6.248], [3.198, 8.731, 6.758], [0.568, 2.601, 8.825], [6.216, 10.378, 10.843], [9.346, 1.275, 5.46], [3.374, 1.3, 11.017], [1.461, 1.271, 8.833], [9.196, 4.045, 5.592], [6.859, 4.702, 12.583], [6.83, 6.538, 9.884], [8.679, 3.238, 14.163], [6.15, 9.936, 8.404], [1.002, 10.329, 8.251], [8.03, 4.286, 11.523], [3.392, 6.002, 7.634], [3.493, 7.612, 7.91], [9.528, 4.437, 12.1], [0.441, 7.893, 5.957], [5.853, 1.203, 6.442], [0.282, 7.858, 7.599], [1.754, 5.787, 7.7], [6.083, 5.442, 6.899], [7.498, 8.056, 10.023], [4.047, 0.541, 9.756], [0.398, 6.431, 8.409], [9.341, 2.633, 6.381], [7.844, 5.319, 10.255], [4.271, 5.366, 12.949], [2.081, 8.043, 5.685], [0.166, 2.857, 7.283], [4.703, 9.292, 6.276], [2.933, 4.174, 9.84], [6.062, 10.117, 6.787], [10.09, 9.16, 5.376], [0.978, 6.234, 12.734], [6.029, 2.026, 8.903], [5.775, 5.898, 12.648], [9.2, 10.286, 6.152], [0.876, 9.419, 9.564], [1.437, 3.825, 9.377], [1.252, 1.791, 16.295], [9.614, 5.577, 7.814], [9.716, 1.373, 12.308], [3.277, 4.346, 13.71], [9.83, 2.39, 9.793], [6.267, 6.156, 8.342], [4.204, 3.28, 14.466], [4.55, 5.86, 6.432], [2.002, 0.498, 11.366], [10.116, 6.56, 5.445], [7.469, 5.895, 6.126], [5.995, 3.833, 6.903], [8.076, 2.392, 7.36], [5.639, 0.53, 9.488], [4.18, 1.059, 12.422], [9.087, 5.544, 6.237], [8.951, 1.629, 10.897], [3.85, 4.76, 8.603], [0.154, 9.186, 12.069], [2.777, 5.494, 10.794], [6.191, 6.819, 13.952], [1.343, 9.541, 11.089], [6.465, 2.39, 7.385], [7.753, 2.711, 11.148], [0.396, 6.567, 10.009], [7.571, 9.466, 10.889], [8.386, 4.709, 18.542], [8.384, 0.275, 20.199], [4.731, 0.267, 22.325], [8.223, 1.529, 23.904], [6.604, 4.657, 20.6], [1.223, -0.002, 20.06], [6.333, 3.321, 19.006], [6.469, 2.68, 24.332], [2.72, 2.39, 16.75], [4.71, 1.99, 15.787], [9.969, 4.115, 22.801], [7.919, 2.038, 19.254], [4.73, 5.517, 22.319], [9.976, 0.239, 24.278], [1.219, 0.272, 22.32], [4.725, 6.777, 23.901], [9.9, 4.313, 20.669], [4.584, 6.477, 16.016], [9.978, 7.93, 24.331], [8.226, 8.245, 22.517], [4.727, 8.244, 22.512], [6.526, 9.881, 20.59], [5.164, 10.123, 18.358], [4.723, 1.529, 23.904], [1.168, 3.883, 18.803], [4.478, 5.956, 20.246], [10.156, 5.388, 15.181], [0.156, 4.137, 13.711], [2.736, 1.328, 19.462], [1.22, 1.53, 23.902], [2.953, 9.624, 20.705], [1.22, 2.996, 22.511], [1.222, 6.78, 23.897], [8.906, 0.596, 14.96], [4.698, 4.634, 18.804], [9.856, 2.889, 18.803], [6.479, 0.239, 24.275], [4.722, 2.991, 22.509], [2.972, 5.487, 24.263], [9.975, 9.367, 22.804], [8.218, 5.523, 22.32], [2.971, 4.11, 22.798], [8.22, 2.996, 22.513], [1.214, 5.52, 22.317], [2.47, 5.232, 14.886], [7.008, 5.467, 16.076], [8.445, 9.648, 18.489], [6.501, 8.668, 18.382], [9.917, 9.471, 20.717], [2.973, 7.927, 24.329], [2.96, 4.19, 20.65], [3.196, 3.154, 18.702], [7.981, 7.522, 19.492], [6.473, 5.487, 24.277], [4.511, 0.143, 15.07], [6.473, 7.929, 24.334], [4.578, 0.279, 20.108], [6.478, 9.362, 22.806], [8.231, 0.272, 22.322], [1.29, 5.421, 20.197], [8.399, 5.764, 20.267], [6.471, 4.114, 22.803], [10.217, 1.425, 20.152], [9.97, 2.681, 24.331], [2.973, 0.238, 24.271], [8.224, 6.777, 23.905], [2.972, 2.679, 24.329], [5.42, 7.374, 19.361], [10.268, 6.766, 19.809], [1.225, 8.247, 22.507], [9.969, 5.488, 24.273], [2.976, 9.363, 22.804], [4.06, 10.138, 13.488], [8.387, 2.192, 15.369], [0.612, 2.573, 15.064], [2.707, 6.754, 20.16], [8.869, 5.303, 16.602], [8.946, 3.173, 16.8], [2.016, 3.745, 12.932], [5.187, 2.184, 20.081], [1.618, 0.211, 15.904], [5.057, 2.603, 17.609], [0.627, 9.13, 18.581], [0.354, 1.608, 17.622], [9.526, 7.21, 17.327], [2.364, 8.234, 11.266], [5.03, 9.009, 13.002], [9.693, 8.17, 18.714], [2.05, 7.845, 16.17], [1.606, 6.652, 11.301], [2.445, 9.309, 13.777], [3.474, 2.884, 10.644], [2.573, 5.511, 17.569], [2.893, 6.281, 16.191], [6.58, 8.033, 16.474], [9.428, 10.147, 13.264], [1.479, 9.169, 15.182], [10.415, 8.95, 14.693], [6.696, 2.063, 15.53]]}, "run_times": ["melt and quench of 2 cells with the learned potential PET-MAD, 64 runs (171 atoms): 2,137 to 6,844 s each on 4 vCPUs (AMD EPYC, Intel Xeon).", "r²SCAN relaxation, 128 runs (171 atoms): 112 to 1,856 s each on 16 vCPUs (AMD EPYC, Intel Xeon).", "HSE06 single point, 4 runs (171 atoms): 634 to 1,281 s each on 16 vCPUs (AMD EPYC, Intel Xeon)."]}